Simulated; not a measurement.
{"formula": "Cu7Ag", "space_group": "P4/mmm", "property": "electric field gradients and quadrupole couplings", "method": {"name": "r²SCAN", "program": "dft", "known_error": "In our tests on 74 crystals, 83 quadrupole couplings of various elements lay typically 10% from the measured ones, and within 25% four times in five, though small ones can be far off."}, "caution": "Some of these results are doubtful; see the notes after them.", "structure": {"cell": {"a": 3.662, "c": 7.274}, "sites": [["Cu", "1a", 0, 0, 0], ["Cu", "1b", 0, 0, 0.5], ["Cu", "1c", 0.5, 0.5, 0], ["Cu", "4i", 0, 0.5, 0.2372], ["Ag", "1d", 0.5, 0.5, 0.5]], "relaxed_in": "r²SCAN", "starting_structure": "a calculated one from the Open Quantum Materials Database"}, "values": {"sites": null}, "ground_state": {"method": "r²SCAN", "program": "dft", "energy_above_hull_meV_per_atom": 57, "magnetic_order": "none"}, "notes_on_the_results": {"notes": ["The gradients are for atoms at rest. Vzz is the tensor's principal value of largest size, in 10²¹ V/m², and η its asymmetry. C_Q is the size of eQVzz/h, for ⁶³Cu, which has spin 3/2 and Q = −220 mb (Stone, IAEA, INDC(NDS)-0833, 2021). A site's number counts its element's sites in the structure's order. None is given as a value, since a gradient at Cu didn't settle.", "The gradient at Cu1 didn't settle, since its Vzz of about −0.03 changes by 0.08 on a coarser mesh of k-points.", "At Cu2, Vzz = +0.76 along c and η = 0, so ⁶³Cu has C_Q = 4.03 MHz and its NQR line at 2.02 MHz. A coarser mesh of k-points changes it by 9%.", "The gradient at Cu3 didn't settle, since its Vzz of about +0.13 changes by 0.08 on a coarser mesh of k-points.", "The gradient at Cu4 didn't settle, since its Vzz of about +0.18 changes by 0.09 on a coarser mesh of k-points.", "By Löwdin's projections, Cu2's d orbitals hold 9.82 electrons, and dxy + dx²−y² − (dxz + dyz)/2 − dz² is 0.00, with z along the axis of Vzz. These counts move charge from anions to cations, so they compare only between sites with like neighbours, and to about 0.03 electron. A positive imbalance makes Vzz more positive, but uneven p orbitals, which aren't counted, often outweigh it.", "Vzz at other sites: Ag −0.15. Vzz at Ag is unsure, since it changes much with the k-points.", "At another element's site that isn't called unsure, a coarser mesh of k-points may change the gradient by up to a quarter, or by 0.04 × 10²¹ V/m² where it is small.", "The remaining notes are on the crystal's structure and ground state.", "Another structure of this formula, one from OQMD in space group Pmmm, lies 6 meV per atom below the crystal."]}, "run_times": {"this_property": ["r²SCAN single point with electric field gradients (8 atoms, 3,872 k-points): 20 s on 16 vCPUs (AMD EPYC).", "r²SCAN single point with electric field gradients (8 atoms, 1,960 k-points): 38 s on 4 vCPUs (AMD EPYC).", "r²SCAN single point (8 atoms, 968 k-points): 23 s on 4 vCPUs (AMD EPYC).", "Together these used 9.4 vCPU-minutes."]}}